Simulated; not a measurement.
{"material": "amorphous Ge₀.₆Si₀.₄O₂ on Si", "family": "amorphous insulators on silicon, germanium and other cubic channels", "design": {"channel": "Si", "host": "Ge", "guest": "Si", "share": 0.4, "nitrogen": 0}, "what": "band alignment of amorphous Ge₀.₆Si₀.₄O₂ and Si(001), as the mean of 10 stacks", "method": "A stack is periodic, with two abrupt interfaces on Si(001), and has no native oxide, interlayer, hydrogen or fixed charge. The insulator has just enough extra anions to take the electrons of the faces' cut bonds. The insulator was melted and quenched between the faces by the learned potential PET-MAD, with every mass set to 25 u, under restraints that keep the channel whole, its back bonds free of anions, the anions apart and the film unpolarised. Then r²SCAN relaxed it for up to about eight steps at one k-point, with the channel's inner planes held, and lined up the two sides by the potentials at their atoms. The insulator's edges are medians over 6 cells of the glass alone, which PET-MAD quenched and r²SCAN relaxed. They are from PBE0 with 1/ε∞ of exact exchange, in one snapshot of PET-MAD's zero-point and 300 K vibrations. The channel's edges are HSE06's at r²SCAN's lattice, with the valence edge raised as spin–orbit coupling raises r²SCAN's. The code is our DFT code, but for the channel's lattice and spin–orbit shift and the glass's ε∞, which are VASP's. The optical permittivity is from r²SCAN in VASP.", "check_against_measurements": {"summary": "This method failed its check, against internal photoemission from one group on 12 channels and photoemission from seven groups on silicon. Between channels, a change in the insulator's conduction edge over the channel's valence edge was 0.68 eV off (root mean square), where 0.5 was allowed and predicting no change gives 0.70. A change of insulator was 0.69 eV off for electrons, against 0.64, and 0.87 for holes, against 0.92. Without silica, both were about twice as far off as predicting no change. Against internal photoemission, the conduction edges of insulators other than silica lay 0.5 eV too low on silicon, on average, and 0.5 eV too high on germanium. Barriers for holes were 0.7 eV too high on average, and Al₂O₃'s and HfO₂'s on silicon 0.9 to 2.3 eV too high. Nine of the alloy channels weren't compared, SiGe among them. The channel's gap, which the barrier for electrons subtracts, is unchecked, as are the density, the permittivity and the bonds.", "properties": {}}, "caveats": ["The potential feels no long-range field, and it sets where the ions near the interface end up, and so the interface's dipole. Melting eight pairs again in r²SCAN moved their mean barriers by up to 0.7 eV, and the standard errors leave that out.", "A stack has a gap if r²SCAN gives it over 0.3 eV at its one k-point. The others are averaged in, and the mean is unsound if they are the majority.", "By our own rule, a cell is partly crystallised if its cations' strongest Bragg peak is over half a perfect crystal's. Glassy ones have 0.15 to 0.4 of it, and some lie between.", "The hybrid's gaps of these glasses can miss those of real films by about 2 eV either way. Silica's is 9.9 eV against a measured 8.9 (Afanas'ev and Stesmans, 2000)."], "percent_of_stacks_with_a_gap": 0.0, "channel_gap_ev": 1.117, "values": {"electron_barrier_ev": null, "hole_barrier_ev": null, "insulator_gap_ev": 7.801, "density_g_cm3": 3.045, "optical_permittivity": 2.345}, "standard_errors_of_sampling": {"electron_barrier_ev": 0.192, "hole_barrier_ev": 0.195, "insulator_gap_ev": 0.176, "density_g_cm3": 0.054, "optical_permittivity": 0.031}, "standard_deviation_between_stacks_ev": 0.536, "with_the_glass_edges_from": {"r2scan": {"electron_barrier_ev": null, "hole_barrier_ev": null}, "hse06": {"electron_barrier_ev": null, "hole_barrier_ev": null}, "dielectric_dependent_pbe0_at_rest": {"electron_barrier_ev": null, "hole_barrier_ev": null}}, "partly_crystallised_but_counted_with_the_rest": {"stacks": "0 of 10", "cells_of_the_glass": "0 of 6"}, "definitions": "The barrier for holes is the channel's valence edge less the insulator's, and that for electrons is the insulator's conduction edge less the channel's. By our own rule, the glass's valence edge passes over one filled level for every 20 anions, which in oxides usually puts it 0.2 to 0.7 eV under the highest, and with nitrogen can put it further. Its conduction edge passes over up to as many empty levels that are spread over fewer than ten atoms.", "notes_on_the_results": {"why_null": "Most of this design's stacks have no gap, so charge can cross their interfaces and pin the line-up. The mean barriers are left null, as are those of each stack with no gap."}, "run_times": ["r²SCAN and HSE06 on the channel's crystal in our DFT code (8 atoms): 26 s on 16 vCPUs (Intel Xeon).", "melt, quench and vibrations of the glass with PET-MAD, 6 runs (114 atoms): 2,387 to 2,602 s each on 4 vCPUs (AMD EPYC).", "r²SCAN relaxation of the glass in our DFT code, 6 runs (114 atoms): 89 to 183 s each on 16 vCPUs (AMD EPYC).", "levels of the glass in our DFT code, once with HSE06 and twice with dielectric-dependent PBE0, 6 runs (114 atoms): 333 to 648 s each on 16 vCPUs (AMD EPYC, Intel Xeon).", "melt and quench of the insulator on the channel with PET-MAD, 10 runs (230 atoms): 925 to 3,990 s each on 16 vCPUs (AMD EPYC).", "r²SCAN relaxation of the stack in our DFT code, 10 runs (230 atoms): 112 to 563 s each on 16 vCPUs (AMD EPYC, Intel Xeon)."]}